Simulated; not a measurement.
{"formula": "K4PbU3O12", "space_group": "Im-3m", "property": "Bader charges", "method": {"name": "r²SCAN, with Bader's analysis of the density", "program": "our DFT code", "known_error": "In our tests on over 100 crystals, our DFT code's and VASP's mean charges of an element differed by 0.01 e in the median, and by about 0.3 e at most, in perchlorates, where our DFT code's match a calculation with all the electrons."}, "notes": ["Sites are numbered by element in the order of the structure's list, and are given only where an element's atoms differ by 0.05 e or more.", "A Bader charge is not an oxidation state: in a salt it's usually smaller, and in an alloy it also counts how the atoms share the space.", "Our own script averages the atoms' charges, and gives any maximum of the density on a bond between two like atoms of a non-metal or metalloid to those atoms.", "The values leave out spin–orbit coupling.", "The remaining notes are on the crystal's structure and ground state.", "Where empty 5f levels set the gap, that in r²SCAN can be far narrower than a hybrid functional's, and we haven't tested it against measurement.", "With spin–orbit coupling a gap in r²SCAN is usually too narrow, so it needn't be nearer the real one than the gap without."], "structure": {"cell": {"a": 8.721}, "sites": [["K", "8c", 0.25, 0.25, 0.25], ["Pb", "2a", 0, 0, 0], ["U", "6b", 0, 0.5, 0.5], ["O", "12d", 0.25, 0, 0.5], ["O", "12e", 0.279, 0, 0]], "relaxed_in": "r²SCAN", "starting_structure": "a calculated one from the Alexandria database"}, "values": {"mean_charges_e": {"K": 0.87, "Pb": 1.49, "U": 2.98, "O": -1.16}, "charges_of_unlike_sites_e": {"O1": -1.2, "O2": -1.12}, "mean_basin_volumes_Å3": {"K": 19.3, "Pb": 20.1, "U": 14.3, "O": 15.9}}, "ground_state": {"method": "r²SCAN", "program": "our DFT code", "energy_above_hull_meV_per_atom": 3, "magnetic_order": "none"}, "run_times": {"this_property": ["Our DFT code, r²SCAN single point with Bader charges (20 atoms, 5×5×5 k-mesh): 38 s on 4 vCPUs (Intel Xeon)."]}}